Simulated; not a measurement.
{"formula": "CsCeCdSe3", "space_group": "Cmcm", "property": "relaxed structure and ground state", "method": {"name": "PBE0", "program": "dft", "in_general": "The crystal is relaxed with density functional theory in a plane-wave PAW code, using PBE0, a hybrid functional with a quarter of exact exchange, with spin. DFT starts from a learned potential's guess (PET-MAD or PET-OMat) where that lies near the starting structure, and from the starting structure too where the guess goes far. A few collinear magnetic orders are tried wherever a moment survives, and the relaxation keeps the starting symmetry unless such an order lowers it. All this is at 0 K, for perfectly ordered crystals, without zero-point energy, spin–orbit coupling, a Hubbard U or long-range dispersion forces. Here r²SCAN relaxes each crystal first and searches its magnetic orders. PBE0 then relaxes it again on a coarser k-mesh, and its energy is corrected to the usual mesh by the change that r²SCAN shows between the two. In HSE06, where we tested it, that leaves an error of about 2 meV per atom in an insulator, and up to 20 in a metal. Where both functionals give a crystal no moments and a gap of over 0.15 eV, and r²SCAN shows that the coarser mesh displaces its structure, that is corrected in the same way.", "caveats": ["Elemental Ce has several states of the f electrons in PBE0, and we haven't checked that the lowest is found. So a formation energy is less sure than usual."]}, "notes": ["Ce's 4f electrons are in the valence. Functionals often place such levels poorly, and we haven't tested PBE0 on them.", "Elemental Ce has several states of the f electrons in PBE0, and we haven't checked that the lowest is found. So a formation energy is less sure than usual."], "caution": "Some of these results are doubtful; see the notes after them.", "values": {"volume_Å3_per_atom": 34.41, "density_g_per_cm3": 5.01, "formation_energy_eV_per_atom": -1.634, "band_gap_eV": 3.76, "magnetic_order": "antiferromagnetic", "net_spin_moment_μB_per_formula_unit": 0.0, "largest_atomic_spin_moment_μB": 1.0}, "structure": {"cell": {"a": 4.43, "b": 16.162, "c": 11.534}, "sites": [["Cs", "4c", 0, 0.2562, 0.25], ["Ce", "4a", 0, 0, 0], ["Cd", "4c", 0, 0.5368, 0.25], ["Se", "4c", 0, 0.9393, 0.25], ["Se", "8f", 0, 0.381, 0.5554]], "relaxed_in": "PBE0", "starting_structure": "a measured one from the Crystallography Open Database", "before_relaxation": {"space_group": "Cmcm", "cell": {"a": 4.388, "b": 15.758, "c": 11.424}, "sites": [["Cs", "4c", 0, 0.2578, 0.25], ["Ce", "4a", 0, 0, 0], ["Cd", "4c", 0, 0.5401, 0.25], ["Se", "4c", 0, 0.9396, 0.25], ["Se", "8f", 0, 0.3764, 0.5535]]}}, "measured": ["Measured at 153 K: a = 4.388 Å, b = 15.758 Å and c = 11.424 Å (Mitchell et al., Inorganic Chemistry, 2003; COD 4313789). The relaxed volume is 4.5% larger. In the measured cell, the relaxed fractional coordinates put every atom within 0.08 Å of its measured place."], "notes_on_the_results": {"notes": ["Relaxed CsCeCdSe₃: space group Cmcm, 12 atoms in the primitive cell, 34.41 Å³ per atom, 5.01 g/cm³", "Neighbours: Cs has 8 Se (2 at 3.70, 4 at 3.85 and 2 at 4.06 Å). Ce has 6 Se (4 at 3.00 and 2 at 3.05 Å) [CeSe₆ octahedron, angles 85 to 95°]. Cd has 4 Se (2 at 2.61 and 2 at 2.72 Å) [CdSe₄ tetrahedron, angles 107 to 119°]. Se1 has 2 Cd at 2.72 Å (109° apart), 2 Ce at 3.05 Å and 2 Cs at 3.70 Å. Se2 has 1 Cd at 2.61 Å, 2 Ce at 3.00 Å and 3 Cs (2 at 3.85 and 1 at 4.06 Å). The shortest Ce–Cd distance is 3.68 Å.", "Formation energy: −1.634 eV per atom, from bcc Cs (space group Im-3m), double hcp Ce (space group P6_3/mmc, ferromagnetic in the lowest state that our search found in PBE0; PBE0 puts this form 16 meV per atom lower than fcc Ce), hcp Cd (space group P6_3/mmc) and trigonal Se (space group P3_121).", "Magnetism: antiferromagnetic, with no net moment. Spins are opposed in all of the Ce–Ce pairs at 4.43 Å and in all at 5.77 Å. The spins form alternating (112) layers, 3.4 Å apart. The pairs that Se bridges at over 140° are Ce–Se–Ce at 5.77 Å (142°), all opposed. The moments within atomic spheres, whose radii are about 0.4 of each atom's shortest bond and so grow with it, are Ce ±1.00 μB. r²SCAN searched the magnetic orders from ten collinear starts, and its best with opposed spins was then relaxed in PBE0, as were parallel spins. In PBE0 it lies 0.3 meV per Ce below them, which is too little to rank them. In r²SCAN itself, the best order with opposed spins lies 1.1 meV per Ce below parallel spins.", "r²SCAN had relaxed the crystal to 34.06 Å³ per atom.", "Band gap (PBE0): 3.76 eV on the run's own k-mesh. The search for edges between its points didn't find this state of the orbitals again, so the gap may be smaller."], "on_the_method": {"caveats": ["The search for edges between its points didn't find this state of the orbitals again, so the gap may be smaller."]}}, "run_times": {"this_calculation": ["r²SCAN single point, 7 runs: from 32 s (12 atoms, 16 k-points, spin-polarised) to 2.0 min (12 atoms, 48 k-points, spin-polarised, light settings) on 4 vCPUs, summing to 8.7 min.", "r²SCAN single point, 13 runs (spin-polarised): from 17 s (24 atoms, 24 k-points, light settings) to 2.2 min (24 atoms, 72 k-points) on 16 vCPUs, summing to 12 min.", "r²SCAN relaxation (12 atoms, 81 k-points, spin-polarised, 6 steps): 2.8 min on 16 vCPUs (AMD EPYC).", "PBE0 single point, 2 runs (24 atoms, 8 k-points, spin-polarised): 8.1 to 19 min each on 32 vCPUs.", "PBE0 single point, 2 runs (12 atoms, 16 k-points, spin-polarised): 2.7 to 9.2 min each on 16 vCPUs.", "PBEsol+U single point, 4 runs (spin-polarised): from 17 s to 3.0 min (both of those: 12 atoms, 10 k-points) on 4 vCPUs, summing to 4.9 min.", "PBEsol+U search for the lowest filling of the orbitals, 2 runs (spin-polarised, light settings): 50 s (12 atoms, 10 k-points) and 2.1 min (24 atoms, 4 k-points) on 4 vCPUs (Intel Xeon).", "PBE0 relaxation (24 atoms, 8 k-points, spin-polarised, 5 steps): 44 min on 32 vCPUs (AMD EPYC).", "PBE0 relaxation (12 atoms, 16 k-points, spin-polarised, 5 steps): 13 min on 16 vCPUs (AMD EPYC).", "r²SCAN single point with band energies, 3 runs (24 atoms, 60 k-points, spin-polarised): from 90 s (bands at 9 k-points) to 1.8 min (bands at 63 k-points) on 16 vCPUs (AMD EPYC), summing to 4.9 min.", "PBE0 single point with band energies (24 atoms, 8 k-points, bands at 4 k-points, spin-polarised): 12 min on 32 vCPUs (AMD EPYC).", "Together these used 57 vCPU-hours."]}}